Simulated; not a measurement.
{"formula": "K4H2S", "space_group": "I4_1/amd", "property": "Bader charges", "method": {"name": "r²SCAN+rVV10, with Bader's analysis of the density", "program": "our DFT code", "known_error": "In our tests on over 100 crystals, our DFT code's and VASP's mean charges of an element differed by 0.01 e in the median, and by about 0.3 e at most, in perchlorates, where our DFT code's match a calculation with all the electrons."}, "notes": ["A Bader charge is not an oxidation state: in a salt it's usually smaller, and in an alloy it also counts how the atoms share the space.", "Our own script averages the atoms' charges, and gives any maximum of the density on a bond between two like atoms of a non-metal or metalloid to those atoms.", "The remaining notes are on the crystal's structure and ground state.", "The gap in r²SCAN+rVV10 is typically 20 to 30% too narrow, by our tests."], "structure": {"origin_choice": 2, "cell": {"a": 9.27, "c": 8.939}, "sites": [["K", "16h", 0, 0.0719, 0.6948], ["H", "8c", 0, 0, 0], ["S", "4b", 0, 0.25, 0.375]], "relaxed_in": "r²SCAN+rVV10", "starting_structure": "a calculated one from the Alexandria database"}, "values": {"mean_charges_e": {"K": 0.78, "H": -0.79, "S": -1.54}, "mean_basin_volumes_Å3": {"K": 24.0, "H": 22.5, "S": 45.0}}, "ground_state": {"method": "r²SCAN+rVV10", "program": "our DFT code", "energy_above_hull_meV_per_atom": 39, "magnetic_order": "none"}, "notes_on_the_results": {"notes": ["The basins leave out 3% of the cell, where the density is under 0.001 electrons per bohr³."]}, "run_times": {"this_property": ["Our DFT code, r²SCAN+rVV10 single point with Bader charges (14 atoms, 5×5×5 k-mesh): 23 s on 4 vCPUs (AMD EPYC)."]}}